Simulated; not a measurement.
{"formula": "Tl2P2S6", "space_group": "Immm", "property": "spin–orbit splittings at the band edges", "method": {"name": "r²SCAN with spin–orbit coupling", "program": "dft", "known_error": "In our tests on 11 semiconductors with no atom heavier than tellurium, r²SCAN's split-off energies were typically 5% under the measured ones (in Carrier and Wei, arXiv:cond-mat/0403409), while its gaps are usually too narrow, and its spin splittings have had only one test against measurement (Sakano et al., arXiv:1205.3005)."}, "notes": ["The bands, and so the gap, were made self-consistent with spin–orbit coupling, with no atom moved.", "The crystal has an inversion, which with time reversal keeps every level twofold, so no band's spins are split.", "Coordinates of k are in the reciprocal axes of the conventional cell.", "The remaining notes are on the crystal's structure and ground state.", "The gap in r²SCAN is typically 20 to 30% too narrow, by our tests."], "structure": {"cell": {"a": 6.982, "b": 8.075, "c": 9.08}, "sites": [["Tl", "4g", 0, 0.2592, 0], ["P", "4i", 0, 0, 0.3374], ["S", "4h", 0, 0.1927, 0.5], ["S", "8m", 0.2406, 0, 0.2227]], "relaxed_in": "r²SCAN", "starting_structure": "a measured one from the Crystallography Open Database"}, "values": {"r²SCAN_gap_without_the_coupling_eV": 2.02, "r²SCAN_gap_with_the_coupling_eV": 2.02, "valence_top_at": "near k = (0, 0, 0.42)", "conduction_bottom_at": "zone-boundary point k = (0, 0.5, 0.5)", "valence_spin_splitting_meV": 0, "valence_spin_splitting_coefficient_α_eV_Å": 0, "conduction_spin_splitting_meV": 0, "conduction_spin_splitting_coefficient_α_eV_Å": 0}, "ground_state": {"method": "r²SCAN", "program": "dft", "energy_above_hull_meV_per_atom": 0, "magnetic_order": "none"}, "notes_on_the_results": {"notes": ["Without the coupling, neither edge is a threefold level that lies clear of the other bands, so no split-off energy is given."]}, "run_times": {"this_property": ["r²SCAN+SOC single point with band energies (10 atoms, 45 k-points, with a search for the band edges over many further k-points): 13 s on 16 vCPUs (AMD EPYC)."]}}